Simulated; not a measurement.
{"formula": "Rb3K4AgF8", "space_group": "C2/m", "property": "effective masses", "method": {"name": "r²SCAN without spin–orbit coupling or phonons, as the bare bands' conductivity masses, averaged over each edge's carriers at 300 K", "program": "The DFT code and BoltzTraP2 26.3.1", "known_error": "We have no test on bands as narrow as its holes', whose masses depend strongly on the functional, and whose real carriers often hop as small polarons, while in our tests the electrons' masses of 12 semiconductors were 8% off HSE06's."}, "notes": ["A carrier's mass is the harmonic mean over directions.", "The distance to the next band is the least at one k-point, among the states within 0.1 eV of the edge.", "A density-of-states mass gives the effective density of states at 300 K, and can lie under the conductivity mass where a band isn't parabolic.", "Values are capped at 50 mₑ. A heavier mass is only rough, and the interpolation's noise can make it far too light.", "The calculated cell is nearly 4 copies of a smaller one. That folds the bands, so the next band can be the same one, brought from another wavevector.", "The remaining notes are on the crystal's structure and ground state.", "r²SCAN puts Cu's and Ag's filled d levels too high, so such a compound's gap is typically 1 to 2 eV too narrow, and can close."], "values": {"electron_mass_mₑ": 0.73, "electron_masses_by_direction_mₑ": {"along b": 0.7, "at 14° from a": 0.71, "at 14° from the normal to the ab plane": 0.77}, "electron_density_of_states_mass_mₑ": 0.71, "effective_density_of_conduction_states_at_300_K_per_cm3": 1.5e+19, "distance_to_the_next_conduction_band_eV": 2.49, "hole_mass_mₑ": 37, "hole_masses_by_direction_mₑ": {"along c": 22, "along b": 29, "normal to the bc plane": "over 50"}, "hole_density_of_states_mass_mₑ": 22, "effective_density_of_valence_states_at_300_K_per_cm3": 2.7e+21, "distance_to_the_next_valence_band_eV": 0.25}, "structure": {"cell": {"a": 13.185, "b": 7.591, "c": 7.594, "beta": 124.75}, "sites": [["Rb", "2a", 0, 0, 0], ["Rb", "4e", 0.25, 0.25, 0], ["K", "2c", 0, 0, 0.5], ["K", "2d", 0, 0.5, 0.5], ["K", "4f", 0.25, 0.25, 0.5], ["Ag", "2b", 0, 0.5, 0], ["F", "4i", 0.2444, 0, 0.7339], ["F", "4i", 0.2554, 0, 0.2663], ["F", "8j", 0.005, 0.2673, 0.2479]], "relaxed_in": "r²SCAN", "starting_structure": "a calculated one from the Alexandria database"}, "ground_state": {"method": "r²SCAN", "program": "dft", "energy_above_hull_meV_per_atom": 32, "magnetic_order": "none"}, "notes_on_the_results": {"notes": ["Holes: 21.7 mₑ along c, 29.0 along b and 2700 normal to the bc plane, with a harmonic mean of 37.1. Their density-of-states mass, with all bands and valleys, is 22.4 mₑ. At the edge's own wavevector, the next band lies 0.30 eV lower. Among the states within 0.1 eV of the edge, that vertical distance falls to about 0.25 eV."]}, "run_times": {"this_property": ["r²SCAN single point with band energies, 5 runs (16 atoms, 3×3×3 k-mesh): from 8 s (bands at 129 k-points) to 26 s (bands at 198 k-points) on 16 vCPUs, summing to 65 s.", "r²SCAN single point with band energies (16 atoms, 3×3×3 k-mesh, bands at 1 k-point): 13 s on 4 vCPUs (Intel Xeon).", "BoltzTraP2, band interpolation and Boltzmann transport (16 atoms, 3 bands, 345 irreducible k-points): 4 s on 4 vCPUs (AMD EPYC).", "Together these used 18 vCPU-minutes."]}}